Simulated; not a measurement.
{"formula": "GdP5", "space_group": "P2_1/m", "property": "orbital make-up of the electronic states", "method": {"name": "r²SCAN, with Löwdin's projections of the states", "program": "our DFT code", "known_error": "In our tests on 61 crystals, our DFT code and VASP agreed within 0.05 eV on a centre and 1 point on a share nine times in ten, but another choice of orbitals often changes a share by 10 to 60% of itself, and typically moves a centre by 0.1 eV, or by 0.3 for an early metal's d and 0.7 for a metal's p."}, "notes": ["Our DFT code projects the states on free atoms' orbitals, made orthogonal by Löwdin's method, and our own script averages over energy, so counts and shares are approximate.", "A shell's centre is the mean energy of the middle 80% of its filled states, over all its element's atoms, and its marks are the means around their 10% and 90% points. Its count includes its share of the bonds, so a formally empty shell has one too.", "r²SCAN puts Gd's filled 4f states about 3 eV too high, and its empty ones too low.", "Energies are from the valence-band top, and states are counted down to −12 eV, or −17 for Gd 5d and P 3p. A shell may have gaps between its marks, so its centre is a mean and needn't be a level. Weight in a distant band can pull a mark far out, and the centre too.", "The shares of the highest filled and the lowest empty state are means over any states that are degenerate with them. Those within 0.3 eV can differ, since a flatter band nearby can outweigh that state.", "The rest of the states lies in shells that aren't named, such as most elements' outer s, or in no orbital, as between the atoms. Most metals' empty p shells aren't projected on, so their neighbours' counts and shares take in part of that weight.", "The d shell of Gd is wide enough to take in part of the neighbours' states, so its weight in the filled states can be too high.", "These states are calculated without spin–orbit coupling, which would split Gd 4f.", "The remaining notes are on the crystal's structure and ground state.", "r²SCAN can choose the wrong magnetic order, or give one to a crystal that really has none."], "caution": "The crystal's structure or ground state is in some doubt; see the notes after the results.", "structure": {"cell": {"a": 4.987, "b": 9.468, "c": 5.395, "beta": 102.36}, "sites": [["Gd", "2e", 0.0059, 0.25, 0.3493], ["P", "2e", 0.2844, 0.25, 0.898], ["P", "4f", 0.2897, 0.5298, 0.4025], ["P", "4f", 0.3844, 0.5914, 0.0454]], "relaxed_in": "r²SCAN", "starting_structure": "a measured one from the Crystallography Open Database"}, "values": {"filled_shells": {"Gd 5d": {"electrons_per_atom": 1.9, "centre_eV": -2.91, "lower_mark_eV": -9.4, "upper_mark_eV": -0.8}, "Gd 4f": {"electrons_per_atom": 7.1, "centre_eV": -5.23, "lower_mark_eV": -5.3, "upper_mark_eV": -5.1}, "P 3p": {"electrons_per_atom": 3.5, "centre_eV": -3.86, "lower_mark_eV": -9.6, "upper_mark_eV": -1.1}}, "shares_within_0.3_eV_of_the_valence_band_top_percent": {"P 3p": 83, "Gd 5d": 11, "Gd 4f": 1, "the rest": 5}, "shares_within_0.3_eV_of_the_conduction_band_bottom_percent": {"P 3p": 52, "Gd 5d": 21, "Gd 4f": 3, "the rest": 24}, "shares_of_the_highest_filled_state_percent": {"P 3p": 82, "Gd 5d": 12, "Gd 4f": 3, "the rest": 4}, "shares_of_the_lowest_empty_state_percent": {"P 3p": 53, "Gd 5d": 19, "Gd 4f": 2, "the rest": 26}}, "ground_state": {"method": "r²SCAN", "program": "our DFT code", "energy_above_hull_meV_per_atom": 0, "magnetic_order": "antiferromagnetic"}, "notes_on_the_results": {"notes": ["The remaining notes are on the crystal's structure and ground state.", "In r²SCAN, a gap as narrow as this crystal's is often half the real one, or less."]}, "run_times": {"this_property": ["Our DFT code, r²SCAN single point with density of states (24 atoms, 54 k-points, 396-point k-mesh for the density of states, spin-polarised): 1.8 min on 16 vCPUs (AMD EPYC)."]}}